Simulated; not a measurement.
{"series": "Co(cyclo[C(CHCH3)CHCHCHCH])*, on the clean faces of conductors", "what_changes": "the face", "about": "These values are gathered from the members' own records, and the series may have further members that aren't given here. A pair of members is compared in the methods that have both. The methods disagree on it if two put it in opposite orders, each by more than any stated margin, and it's otherwise too close to tell if one is within that margin. Signs are counted likewise. A percentage is null where the mean size is within the margin. Agreement between methods doesn't show that they're right.", "quantities": [{"quantity": "the energy of Co(solid) + 7 CH4(g) → Co(cyclo[C(CHCH3)CHCHCHCH])* + 10 H2(g), in eV", "methods_and_checks": ["Plane-wave PAW DFT. rev-vdW-DF2 made the structures and vibrations, from starts that learned potentials proposed, and r²SCAN+rVV10, optB88-vdW and RPBE are single points on those structures. optB88-vdW is close kin to rev-vdW-DF2, so their agreement shows little, and RPBE has no dispersion, so it binds large fragments too weakly. A star marks what is adsorbed. Each fragment is alone in its cell on a clean face, where a film that grows is crowded and rough. Energies are electronic, with no zero-point energy unless they say so. Against 9 binding energies of H, O and small molecules on Ru, Rh and Ir, derived from measurements, the mean absolute error was 0.33 eV (29% of the mean size) in rev-vdW-DF2, 0.49 (43%) in r²SCAN+rVV10, 0.33 (29%) in optB88-vdW and 0.29 (25%) in RPBE. In rev-vdW-DF2, all of them were too strong. RPBE's error is mostly that of NH₃ and two alkanes, which it binds too weakly or not at all. In rev-vdW-DF2, 7 differences between them of over 0.2 eV (0.61 on average) were 25% off, and 100% had the right sign. So rev-vdW-DF2 missed our pass mark (0.2 eV and 25%, with differences under 50% off and 85% right in sign). Trends between faces are barely tested. No measured case had a halogen, a precursor or a large ligand, or was on Mo or a compound. In all 26 whole reactions that were checked against tabulated enthalpies (of metal halides, carbonyls and RuO₄), all four methods put the way from the gaseous precursor to the film too far uphill, by a mean 1.6 to 1.9 eV a molecule (47% to 57% of the mean size). Their spread doesn't show this error, and how it's shared among the steps is unknown."], "members": [{"member": "Co(0001)", "note": "It has a ring that lies on the slab, and holds its Co by only one carbon, so it's well on the way to splitting.", "rev-vdW-DF2": 6.79, "r²SCAN+rVV10": 7.62, "optB88-vdW": 6.85, "RPBE": 9.41}, {"member": "CoAl(110)", "note": "It has a moment, but r²SCAN+rVV10 would make the whole slab a magnet. So that method ran without spin, and its energy includes rev-vdW-DF2's change with spin, of -0.19 eV. It had the program's warning on its electronic state: unconfirmed state. The solid metal has r²SCAN+rVV10's own change with spin, which is larger than rev-vdW-DF2's. So no energy against it is given in that method where the surface takes rev-vdW-DF2's.", "rev-vdW-DF2": 6.34, "optB88-vdW": 6.46, "RPBE": 8.47}, {"member": "CoSi₂(110)", "note": "It moves distant atoms of the slab by up to 0.47 Å, so its energy may include a change of the face itself.", "rev-vdW-DF2": 5.35, "r²SCAN+rVV10": 6.26, "optB88-vdW": 5.43, "RPBE": 7.66}, {"member": "CoSi₂(111)", "rev-vdW-DF2": 5.47, "r²SCAN+rVV10": 6.31, "optB88-vdW": 5.55, "RPBE": 7.48}], "agreement": {"margin": 0.05, "all methods but RPBE": {"on_each_member's_sign": {"agree": 4, "disagree": 0}, "on_each_pair's_order": {"agree": 5, "disagree": 0, "too_close_to_tell": 1}}, "all methods": {"on_each_member's_sign": {"agree": 4, "disagree": 0}, "on_each_pair's_order": {"agree": 5, "disagree": 1}}, "optB88-vdW against rev-vdW-DF2": {"on_each_member's_sign": {"agree": 4, "disagree": 0}, "on_each_pair's_order": {"agree": 6, "disagree": 0}, "mean_difference": 0.085, "mean_absolute_difference_as_percent_of_the_mean_size": 1.4, "mean_absolute_difference_in_changes_between_members_as_percent_of_their_mean_size": 3.5}, "r²SCAN+rVV10 against rev-vdW-DF2": {"on_each_member's_sign": {"agree": 3, "disagree": 0}, "on_each_pair's_order": {"agree": 2, "disagree": 0, "too_close_to_tell": 1}, "mean_difference": 0.86, "mean_absolute_difference_as_percent_of_the_mean_size": 14.7, "mean_absolute_difference_in_changes_between_members_as_percent_of_their_mean_size": 5.6}, "RPBE against rev-vdW-DF2": {"on_each_member's_sign": {"agree": 4, "disagree": 0}, "on_each_pair's_order": {"agree": 5, "disagree": 1}, "mean_difference": 2.27, "mean_absolute_difference_as_percent_of_the_mean_size": 37.9, "mean_absolute_difference_in_changes_between_members_as_percent_of_their_mean_size": 38.7}}}]}